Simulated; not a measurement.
{"formula": "LaCo2Zn", "space_group": "Pmma", "property": "plasma frequency and Fermi velocity", "method": {"name": "r²SCAN", "program": "The DFT code and BoltzTraP2 26.3.1", "known_error": "In our tests on 28 metals, its plasma frequencies missed the measured ones by 13% in the median and were mostly too high, most of all in the magnets Fe and FeSn, at 1.7 and 2.6 times the measured."}, "notes": ["BoltzTraP2 interpolated the bands from 1596 irreducible k-points. The sums over the Fermi surface are at 300 K, without spin–orbit coupling. The plasma frequency is Drude's, unscreened. All electrons are taken to have one mean free path λ, which isn't calculated. Correlations that make electrons heavier are left out.", "These are the figures of the magnetic order that is given, and can change much with that order.", "The remaining notes are on the crystal's structure and ground state.", "r²SCAN can give a metal moments that are too large, or that the real one lacks, and can choose the wrong order."], "caution": "The crystal's structure or ground state is in some doubt; see the notes after the results.", "values": {"plasma_frequency_eV": 3.52, "rms_fermi_velocity_1e5_m_per_s": 4.46, "resistivity_times_mean_free_path_1e-16_ohm_m2": 19.1, "lowest_plasma_frequency_eV": 3.11, "highest_plasma_frequency_eV": 3.79, "resistivity_times_mean_free_path_along_best_axis_1e-16_ohm_m2": 17.0, "resistivity_times_mean_free_path_along_worst_axis_1e-16_ohm_m2": 23.8, "spin_polarisation_of_current_percent": 51}, "structure": {"cell": {"a": 5.017, "b": 3.978, "c": 7.219}, "sites": [["La", "2e", 0.25, 0, 0.3231], ["Co", "2b", 0, 0.5, 0], ["Co", "2e", 0.25, 0, 0.9276], ["Zn", "2f", 0.25, 0.5, 0.6911]], "relaxed_in": "r²SCAN", "starting_structure": "a calculated one from the Alexandria database"}, "ground_state": {"method": "r²SCAN", "program": "dft", "energy_above_hull_meV_per_atom": 0, "magnetic_order": "ferromagnetic", "kind_of_order_is_decided_in_this_method": false}, "notes_on_the_results": {"notes": ["The plasma frequency is 3.79 eV along b, 3.63 along a and 3.11 along c, with a root mean square of 3.52.", "The resistivity times λ is 17.0 × 10⁻¹⁶ Ω m² along b, 17.8 along a and 23.8 along c, with a harmonic mean of 19.1.", "The mean plasma frequency is 3.06 eV for the majority spin and 1.74 eV for the minority spin, which add in squares. In these sums the two spins have 0.23 and 0.20 states per eV and atom, with root-mean-square velocities of 5.27 and 3.25 × 10⁵ m/s. With one relaxation time, the current's spin polarisation is 51%, in favour of the majority spin.", "The remaining notes are on the crystal's structure and ground state.", "The magnetic order is undecided, since the lowest states are too close to rank with confidence."]}, "run_times": {"this_property": ["r²SCAN single point with band energies, 9 runs (8 atoms, 660 k-points, spin-polarised): from 24 s (bands at 320 k-points) to 38 s (bands at 532 k-points) on 16 vCPUs (AMD EPYC), summing to 4.6 min.", "BoltzTraP2, band interpolation and Boltzmann transport, 4 runs (8 atoms, 15 bands): from 9 s (100 irreducible k-points) to 22 s (1,596 irreducible k-points) on 4 vCPUs (AMD EPYC), summing to 50 s.", "Together these used 76 vCPU-minutes."]}}